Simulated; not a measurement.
{"formula": "AgGaTeS", "space_group": "Cc", "property": "infrared spectrum", "method": {"name": "r²SCAN+rVV10, from the harmonic vibrations at Γ and the Born charges, with the response to a field in r²SCAN", "program": "dft", "known_error": "In our tests of r²SCAN on 200 measured infrared and Raman lines of 41 crystals, half of the frequencies were within 1.6% and nine in ten within 7%, soft ones worst, but no intensity was compared with a measurement."}, "notes": ["By symmetry, the optical modes are 10A′ + 11A″, seen in both Raman and infrared spectra.", "Only a few kinds of bond are examined in naming a mode's motion, so it may also stretch others.", "The lines are at their harmonic, transverse frequencies. Stability away from Γ wasn't calculated. Intensities are areas, averaged over directions and for a mole of the formula as it's written. A relative one has the largest as 100. Brackets give the direction of the field that is absorbed. Only the main shares of the kinetic energy are given.", "The values leave out spin–orbit coupling.", "The remaining notes are on the crystal's structure and ground state.", "r²SCAN+rVV10 puts Cu's and Ag's filled d levels too high, so such a compound's gap is typically 0.6 to 1.1 eV too narrow, and can close."], "structure": {"cell": {"a": 8.519, "b": 8.545, "c": 6.87, "beta": 125.84}, "sites": [["Ag", "4a", 0, 0.152, 0], ["Ga", "4a", 0.0377, 0.3894, 0.5004], ["Te", "4a", 0.1611, 0.1314, 0.7473], ["S", "4a", 0.1377, 0.3969, 0.253]], "relaxed_in": "r²SCAN+rVV10", "starting_structure": "a calculated one, made by putting other elements into a structure from the Materials Project or the Crystallography Open Database and relaxing it with the learned potential PET-OMat"}, "values": {"infrared_active_lines": 21, "strongest_line_cm-1": 335, "its_intensity_km_per_mol": 281, "total_intensity_km_per_mol": 958, "highest_polar_longitudinal_frequency_cm-1": 364, "lines": [{"frequency_cm-1": 30, "symmetry": "A″ (∥ b)", "relative_intensity": 0, "raman_active": true, "kinetic_energy": "Ag 64%, Te 26%"}, {"frequency_cm-1": 33, "symmetry": "A′ (⊥ b)", "relative_intensity": 0, "raman_active": true, "kinetic_energy": "Ag 67%, Te 19%"}, {"frequency_cm-1": 57, "symmetry": "A″ (∥ b)", "relative_intensity": 0, "raman_active": true, "kinetic_energy": "Ag 79%"}, {"frequency_cm-1": 60, "symmetry": "A′ (⊥ b)", "relative_intensity": 0, "raman_active": true, "kinetic_energy": "Ag 55%, Ga 23%, Te 18%"}, {"frequency_cm-1": 81, "symmetry": "A″ (∥ b)", "relative_intensity": 0, "raman_active": true, "kinetic_energy": "Ag 37%, Ga 30%, Te 30%"}, {"frequency_cm-1": 82, "symmetry": "A′ (⊥ b)", "relative_intensity": 0, "raman_active": true, "kinetic_energy": "Ga 47%, Ag 29%"}, {"frequency_cm-1": 115, "symmetry": "A″ (∥ b)", "relative_intensity": 3, "raman_active": true, "kinetic_energy": "Te 46%, Ag 37%, Ga 17%"}, {"frequency_cm-1": 121, "symmetry": "A′ (⊥ b)", "relative_intensity": 3, "raman_active": true, "kinetic_energy": "Te 41%, Ag 40%, Ga 18%"}, {"frequency_cm-1": 127, "symmetry": "A′ (⊥ b)", "relative_intensity": 8, "raman_active": true, "kinetic_energy": "Te 60%, Ag 31%"}, {"frequency_cm-1": 135, "symmetry": "A″ (∥ b)", "relative_intensity": 2, "raman_active": true, "kinetic_energy": "Te 68%, Ag 31%"}, {"frequency_cm-1": 171, "symmetry": "A″ (∥ b)", "relative_intensity": 0, "raman_active": true, "kinetic_energy": "Ga 61%, Ag 17%, S 17%"}, {"frequency_cm-1": 184, "symmetry": "A′ (⊥ b)", "relative_intensity": 1, "raman_active": true, "kinetic_energy": "Ga 49%, Te 32%, S 19%"}, {"frequency_cm-1": 188, "symmetry": "A″ (∥ b)", "relative_intensity": 5, "raman_active": true, "kinetic_energy": "Te 52%, Ga 41%"}, {"frequency_cm-1": 205, "symmetry": "A′ (⊥ b)", "relative_intensity": 52, "raman_active": true, "kinetic_energy": "Ga 58%, Te 37%"}, {"frequency_cm-1": 212, "symmetry": "A″ (∥ b)", "relative_intensity": 9, "raman_active": true, "kinetic_energy": "Ga 75%, Te 24%"}, {"frequency_cm-1": 230, "symmetry": "A′ (⊥ b)", "relative_intensity": 16, "raman_active": true, "kinetic_energy": "S 81%"}, {"frequency_cm-1": 231, "symmetry": "A″ (∥ b)", "relative_intensity": 18, "raman_active": true, "kinetic_energy": "S 93%"}, {"frequency_cm-1": 291, "symmetry": "A′ (⊥ b)", "relative_intensity": 46, "raman_active": true, "kinetic_energy": "S 73%, Ga 26%", "motion": "stretches Ga–S"}, {"frequency_cm-1": 312, "symmetry": "A″ (∥ b)", "relative_intensity": 56, "raman_active": true, "kinetic_energy": "S 73%, Ga 26%", "motion": "stretches Ga–S"}, {"frequency_cm-1": 331, "symmetry": "A″ (∥ b)", "relative_intensity": 22, "raman_active": true, "kinetic_energy": "S 89%", "motion": "stretches Ga–S"}, {"frequency_cm-1": 335, "symmetry": "A′ (⊥ b)", "relative_intensity": 100, "raman_active": true, "kinetic_energy": "S 78%, Ga 21%", "motion": "stretches Ga–S"}]}, "ground_state": {"method": "r²SCAN+rVV10", "program": "dft", "energy_above_hull_meV_per_atom": 27, "magnetic_order": "none"}, "notes_on_the_results": {"notes": ["The Born charges, as means over directions and each element's atoms, are 1.10 for Ag, 2.73 for Ga, −1.48 for Te and −2.35 for S. A line's dipole needn't follow from the mean Born charges, since their principal values run from −2.17 to −0.87 for Te and from −3.33 to −1.63 for S."]}, "run_times": {"this_property": ["r²SCAN+rVV10 finite-difference Γ-point phonons with their ground state (8 atoms, 5×5×5 k-mesh): 1.8 min on 16 vCPUs (AMD EPYC).", "r²SCAN DFPT permittivity and Born charges with their ground state (8 atoms, 5×5×5 k-mesh, 648-point k-mesh for the density and further k-points of its own for the field's response): 2.4 min on 16 vCPUs (AMD EPYC).", "Together these used 68 vCPU-minutes."]}}